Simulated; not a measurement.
{"formula": "Sc3CoAl5", "space_group": "Amm2", "property": "optical response and colour of a metal", "method": {"name": "r²SCAN", "program": "dft", "known_error": "In our tests on 21 metals, its reflectance near 633 nm missed the measured one by 4 percentage points in the median, but by 19 to 28 in copper, TiN and AuAl₂, and in an earlier test by 38 in VN."}, "notes": ["The spectrum is that of independent particles, without local fields or spin–orbit coupling. The free electrons' damping isn't calculated, but taken as 0.1 eV. The transitions between bands are smeared by 0.1 eV, and their lifetimes, which would smooth peaks and dips, are left out.", "A reflectance is a flat surface's at normal incidence, and the colour is that of its mirror reflection in daylight. They and ε are means over polarisations. The film is free-standing and has that mean ε, and the sunlight is AM1.5G. The sphere is far smaller than the wavelength, and a value for a range is a mean over photon energy.", "The lowest plasmon is taken as the first energy at which ε₁ rises through zero with an ε₂ under 2, or under 5 if that zero is sharp. The strongest peak of energy loss can lie far higher. Over 8 eV ε₁ often grazes zero, so the plasmon can be many eV wide, and another zero could have counted. Its energy hasn't been tested against measurement.", "The remaining notes are on the crystal's structure and ground state.", "r²SCAN puts the magnetic metals Cr, Fe and Co too low in energy beside many of their compounds, so one that has been made can seem unstable, most of all where that element is among its competing phases."], "structure": {"cell": {"a": 4.239, "b": 11.832, "c": 6.305}, "sites": [["Sc", "2a", 0, 0, 0], ["Sc", "4d", 0, 0.2235, 0.3467], ["Co", "2b", 0.5, 0, 0.3285], ["Al", "2a", 0, 0, 0.4958], ["Al", "4e", 0.5, 0.1224, 0.6461], ["Al", "4e", 0.5, 0.1518, 0.0756]], "relaxed_in": "r²SCAN", "starting_structure": "a guess, made by putting other elements into another crystal's structure, and relaxing or resizing it with learned potentials"}, "values": {"unscreened_plasma_energy_of_free_electrons_eV": 2.56, "least_unscreened_plasma_energy_over_polarisations_eV": 2.09, "polarisation_of_plasmon_and_onset": "along a", "lowest_plasmon_eV": 15.1, "interband_onset_eV": null, "reflectance_percent": {"450 nm": 51, "550 nm": 53, "633 nm": 54, "650 nm": 54}, "permittivity_at_633_nm": {"ε1": 2.4, "ε2": 22}, "interband_ε2": {"0.5 eV": 44, "0.75 eV": 37, "1 eV": 28, "1.25 eV": 28, "1.5 eV": 28, "2 eV": 22, "3 eV": 14, "5 eV": 10}, "colour_CIELAB": {"L*": 78, "a*": 0, "b*": 1, "C*": 1}, "sunlight_absorbed_by_an_opaque_piece_percent": 45, "daylight_through_a_10_nm_film_percent": 22, "width_of_hyperbolic_range_eV": 0.0, "absorption_of_a_small_sphere_in_water_um2_per_um3": {"400 to 700 nm": 14, "700 to 1350 nm": 4.9}, "mean_interband_ε2_from_800_to_2500_nm": 32}, "ground_state": {"method": "r²SCAN", "program": "dft", "energy_above_hull_meV_per_atom": 51, "magnetic_order": "none"}, "notes_on_the_results": {"notes": ["The free electrons' plasma energy is 2.56 eV (3.3 along a, 2.2 along b and 2.1 along c). The plasmon is given for light polarised along a, where the crystal conducts best. That polarisation's ε₁ first rises through zero at 1.16 eV, but with an ε₂ of 19 that is too damped to count as a plasmon. The lowest zero that is sharp, or has little loss, is the plasmon at 15.10 eV.", "For light polarised along a, the ε₂ of the transitions between bands is already over 1 at 0.3 eV, the lowest energy that is looked at, so no onset is given. A clear window, in which it stays under 1 just above the plasmon, is looked for only where the plasmon lies under 5 eV.", "At 633 nm, by axis, ε is −0.57 + 16i along a, 3.0 + 23i along b and 4.7 + 27i along c. Depending on the polarisation, it reflects 51% along a, 54% along b and 56% along c, a contrast of 5 points.", "The absorption of a small sphere of it in water has no strong, clear peak between 0.5 and 5 eV, but rises to 49 μm² per μm³ by 5 eV. The sphere's plasmon needs ε₁ near −3.5 and a small ε₂.", "From 2.16 eV to 3.88 eV, ε₁ is negative for one polarisation and positive for another, and that is the widest of several such stretches. But to count as hyperbolic it has to be larger in size than ε₂ in both, and no such range is 0.05 eV wide. Within that stretch it comes nearest at 3.08 eV, where ε is 3.9 + 13i along a, −4.0 + 16i along b and −4.2 + 12i along c."]}, "run_times": {"this_property": ["r²SCAN single point with independent-particle optics (9 atoms, 420 k-points, 210-point k-mesh for the optics, 100 bands, k·p interpolation between the k-points): 83 s on 4 vCPUs (AMD EPYC)."]}}